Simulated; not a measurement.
{"material": "amorphous SiO₂/largely crystalline HfO₂ with an oxide layer of 75% Zr and 25% Ti", "family": "dipole layers between amorphous silica and largely crystalline hafnia", "design": {"dopant": "Zr", "codopant": "Ti", "share": 25}, "added_cations_1e14_per_cm2": {"Ti": 1.81, "Zr": 5.44}, "method": "Learned potentials made this structure. NEP89 quenched the two films, and PET-MAD relaxed them, and then, with every mass set to 25 u, melted the middle of the stack at 5000 K, held it at 3200 K for 4.5 ps, cooled it to 1400 K in 9 ps and then to 100 K, and relaxed it. r²SCAN at 500 eV (PAW, Γ point, dipole correction) then relaxed it for up to 12 steps, towards 0.12 eV/Å. Atoms tagged 0 stayed where the potentials put them, and those tagged 2 moved as one body. The undoped stacks' and crystalline oxides' values were calculated beforehand in the DFT code, with the same PAW files. A threshold shift is the vacuum step of a blank, which is the same stack with a layer of HfO₂, less this stack's.", "check_against_measurements": "This method missed its check: for six elements, differences between mean shifts were 0.32 V off, where 0.25 was allowed and predicting no change gives 0.44. That supports a large change's direction, and not its size. The other quantities are unchecked. Measured with Ti alone, in other stacks: about +0.25 V for 1 nm of its oxide (Maeng et al., Applied Physics Letters 96, 082905, 2010). No measured shift was compared for Zr.", "limits": "There is no silicon channel, gate metal or fixed charge, and the layer was put at the interface by hand. The potentials have no explicit long-range electrostatics. PET-MAD's energies favour large dipoles more than r²SCAN's do, so it probably exaggerates differences between layers. The slab's free faces can set its gap. The melt's height is fixed by an assumed volume for each oxide, which the added thickness mostly repeats.", "note": "This is one small glass. Its step scatters from glass to glass by 0.6 to 1.2 V, depending on the layer, so only the mean of many is a prediction. A state's shares are as the DFT code divides it among the atoms, and another division would give other shares.", "zero_of_the_shifts": "The blank only adds HfO₂ to HfO₂, which should shift nothing, yet its vacuum step lies 0.26 ± 0.05 V from that of the stack with no layer, for an unknown cause. So the zero of these shifts is unsure by about that much, and those from the blank were mostly more negative than the measured ones. This layer's mean shift is negative from the blank and positive from the stack with no layer, so the calculation doesn't show which way it moves a threshold.", "threshold_shift_of_all_cells_V": {"mean": -0.047, "standard_error": 0.061, "cells": 127, "mean_from_the_stack_with_no_layer": 0.218}, "r2SCAN": {"vacuum_step_hafnia_less_silica_eV": -0.815, "slab_gap_eV": 3.635, "highest_filled_state_shares": {"O": 0.96, "Si": 0.0, "Hf": 0.02, "Zr": 0.02, "Ti": 0.0}, "lowest_empty_state_shares": {"O": 0.23, "Si": 0.01, "Hf": 0.05, "Zr": 0.01, "Ti": 0.7}, "threshold_shift_V": -0.71, "largest_force_left_eV_per_angstrom": 0.1, "dopants": {"Ti": {"effective_coordination_number": 4.54, "oxygen_bond_angstrom": 1.89, "share_of_its_oxygens_on_Si": 0.0, "share_of_its_oxygens_on_Hf": 0.8}, "Zr": {"effective_coordination_number": 4.68, "oxygen_bond_angstrom": 2.039, "share_of_its_oxygens_on_Si": 0.3, "share_of_its_oxygens_on_Hf": 0.59}}, "Si_O_Si_bridges": 42, "oxygens_on_one_Si": 11, "O_O_bonds": 0}, "structure_from_the_learned_potentials": {"cell_angstrom": [10.5, 10.5, 29.0], "elements": "O Si Si O O O Si O O O O Si O Si Si O Si Si O O O Si Si O O O O O O O O O Si O O O Si Si O O O Si O O O O Si O Si O Si O O O O Si O O Si Si O O Si Si O O Si O Si O O O Hf O O Hf O O Hf O O O Hf Hf Hf O O Hf O O Hf O O Hf O O O Hf O O O O O O Hf Hf O O O O O O O O O O O Hf Hf O O O O O O Hf Hf O O Hf O O Hf Hf Hf O O O O Hf O Hf Hf Hf O Zr O Ti Zr O O O O Ti O O O O O Zr O O Zr O O Zr O Zr", "tags": "110111100111101011111011101101111001010000000011000001100111110010010000122122112221122122111222111111122111211212221221112122122211222221111221111111111111111111111111", "positions_angstrom": [[1.749, 2.563, 9.461], [1.693, 8.019, 9.361], [0.545, 3.571, 8.826], [8.768, 5.813, 14.6], [0.028, 4.598, 9.965], [8.219, 2.96, 12.119], [4.087, 4.34, 12.467], [4.433, 6.752, 5.239], [5.133, 9.379, 5.735], [9.11, 9.544, 10.783], [4.873, 5.483, 9.476], [10.068, 6.09, 10.485], [6.536, 2.359, 16.147], [8.955, 9.348, 6.875], [3.741, 7.444, 13.291], [5.259, 4.156, 5.295], [9.178, 9.511, 12.472], [9.075, 10.187, 16.742], [3.543, 8.807, 12.346], [4.62, 1.938, 9.703], [9.893, 6.069, 12.054], [8.358, 6.497, 8.129], [3.468, 9.857, 11.12], [3.745, 5.926, 12.563], [3.345, 3.63, 11.212], [4.256, 7.725, 7.676], [8.684, 6.417, 9.695], [7.872, 8.752, 13.034], [6.817, 6.023, 8.053], [1.971, 0.85, 18.282], [9.211, 0.61, 12.831], [5.486, 10.191, 15.062], [5.597, 0.606, 9.445], [9.848, 2.943, 7.852], [9.446, 10.3, 8.089], [5.164, 7.602, 13.986], [4.066, 5.213, 5.673], [3.1, 2.251, 10.384], [5.896, 3.523, 7.705], [5.955, 1.586, 5.78], [10.474, 4.151, 5.562], [6.244, 3.152, 6.159], [1.408, 8.662, 7.912], [2.59, 8.597, 5.672], [10.284, 9.016, 5.95], [8.441, 7.936, 7.449], [7.029, 3.713, 11.472], [9.643, 1.538, 10.409], [6.064, 0.06, 6.393], [7.864, 3.404, 5.973], [1.165, 8.214, 6.379], [2.559, 4.74, 5.225], [1.379, 4.453, 7.728], [7.243, 0.696, 9.675], [2.925, 0.904, 11.319], [1.242, 4.994, 6.177], [0.971, 6.608, 6.208], [2.603, 6.674, 9.339], [9.62, 1.964, 12.041], [8.872, 0.241, 9.675], [4.95, 9.977, 10.426], [7.076, 4.052, 9.939], [9.262, 3.897, 6.637], [3.867, 6.323, 8.466], [2.373, 9.236, 10.122], [5.434, 0.229, 7.893], [4.122, 8.143, 6.078], [0.422, 7.408, 10.1], [6.134, 4.733, 8.766], [9.126, 5.378, 7.279], [7.634, 10.082, 6.236], [3.843, 5.244, 7.272], [7.014, 2.402, 18.064], [5.405, 7.685, 21.958], [5.403, 10.408, 21.765], [2.119, 6.028, 15.978], [8.904, 7.684, 21.957], [7.156, 5.198, 23.719], [8.775, 4.914, 19.548], [8.815, 0.986, 17.826], [8.907, 10.408, 21.765], [0.154, 2.758, 23.769], [8.904, 3.906, 23.346], [8.917, 10.287, 19.703], [1.509, 2.932, 14.532], [3.653, 5.199, 23.72], [8.902, 2.434, 21.957], [1.783, 4.851, 19.608], [3.653, 8.007, 23.772], [7.154, 2.757, 23.775], [0.154, 7.506, 18.25], [2.009, 8.331, 18.374], [7.055, 3.767, 19.745], [8.906, 9.155, 23.348], [0.155, 8.007, 23.771], [0.155, 10.449, 23.722], [0.056, 8.981, 19.766], [3.621, 2.241, 18.552], [3.794, 3.39, 13.736], [0.293, 2.744, 12.778], [7.243, 6.342, 20.13], [8.895, 8.982, 17.887], [8.778, 6.376, 18.053], [0.153, 5.199, 23.72], [1.905, 3.905, 23.346], [5.443, 10.16, 19.71], [7.18, 9.041, 19.845], [5.375, 0.937, 18.159], [7.154, 10.448, 23.722], [3.728, 1.026, 20.173], [3.794, 1.718, 16.424], [8.906, 5.158, 21.762], [3.494, 6.3, 19.909], [1.905, 10.407, 21.765], [5.405, 5.159, 21.763], [5.405, 2.434, 21.959], [7.219, 1.086, 20.03], [5.405, 3.905, 23.346], [7.154, 6.57, 22.246], [1.998, 3.365, 18.216], [5.769, 4.161, 12.266], [0.123, 6.276, 20.041], [1.905, 2.433, 21.957], [8.081, 9.996, 15.562], [3.654, 2.758, 23.772], [3.654, 1.318, 22.248], [5.324, 4.886, 19.67], [7.155, 8.007, 23.773], [1.903, 5.158, 21.763], [1.904, 9.154, 23.347], [0.047, 1.035, 20.041], [5.32, 8.92, 17.919], [0.153, 6.569, 22.245], [5.405, 9.155, 23.348], [0.153, 1.319, 22.246], [1.904, 7.685, 21.955], [3.654, 10.449, 23.723], [0.136, 10.258, 16.396], [1.755, 0.908, 14.316], [1.913, 9.936, 19.696], [3.77, 9.012, 19.915], [7.153, 1.319, 22.248], [3.654, 6.57, 22.245], [7.091, 7.637, 18.397], [0.418, 7.403, 15.965], [10.396, 6.636, 13.917], [8.348, 3.923, 17.598], [4.524, 10.488, 16.483], [1.427, 9.628, 14.962], [3.628, 6.969, 16.788], [5.18, 3.58, 17.963], [3.633, 3.77, 19.992], [1.052, 5.08, 14.352], [3.86, 7.598, 18.431], [7.157, 7.415, 16.293], [3.03, 9.59, 16.114], [2.898, 4.194, 15.892], [1.334, 5.835, 17.863], [0.387, 2.678, 16.107], [4.86, 3.395, 15.671], [5.514, 6.382, 18.351], [10.465, 8.804, 13.267], [7.746, 5.42, 16.176], [2.386, 7.488, 14.23], [10.426, 3.711, 19.48], [6.731, 8.662, 14.696], [6.012, 4.982, 15.453], [0.386, 2.195, 18.042]]}, "structure_after_r2SCAN": {"cell_angstrom": [10.5, 10.5, 29.0], "elements": "O Si Si O O O Si O O O O Si O Si Si O Si Si O O O Si Si O O O O O O O O O Si O O O Si Si O O O Si O O O O Si O Si O Si O O O O Si O O Si Si O O Si Si O O Si O Si O O O Hf O O Hf O O Hf O O O Hf Hf Hf O O Hf O O Hf O O Hf O O O Hf O O O O O O Hf Hf O O O O O O O O O O O Hf Hf O O O O O O Hf Hf O O Hf O O Hf Hf Hf O O O O Hf O Hf Hf Hf O Zr O Ti Zr O O O O Ti O O O O O Zr O O Zr O O Zr O Zr", "tags": "110111100111101011111011101101111001010000000011000001100111110010010000122122112221122122111222111111122111211212221221112122122211222221111221111111111111111111111111", "positions_angstrom": [[1.692, 2.498, 9.397], [1.683, 8.031, 9.366], [0.545, 3.571, 8.826], [8.41, 5.821, 14.402], [0.056, 4.613, 9.951], [8.016, 2.933, 12.132], [3.889, 4.405, 12.325], [4.433, 6.752, 5.239], [5.133, 9.379, 5.735], [9.002, 9.538, 10.692], [4.873, 5.492, 9.469], [10.057, 6.086, 10.454], [6.131, 2.321, 15.951], [8.955, 9.348, 6.875], [3.45, 7.442, 13.184], [5.259, 4.156, 5.295], [8.932, 9.52, 12.361], [8.656, 10.249, 16.507], [3.359, 8.85, 12.309], [4.564, 1.935, 9.65], [9.721, 6.011, 11.982], [8.358, 6.497, 8.129], [3.393, 9.907, 11.099], [3.477, 5.969, 12.382], [3.248, 3.684, 11.033], [4.256, 7.725, 7.676], [8.69, 6.443, 9.674], [7.594, 8.766, 12.846], [6.817, 6.023, 8.053], [1.476, 0.938, 18.021], [8.982, 0.608, 12.753], [5.065, 10.2, 14.763], [5.551, 0.61, 9.441], [9.848, 2.943, 7.852], [9.446, 10.3, 8.089], [4.867, 7.521, 13.896], [4.066, 5.213, 5.673], [3.046, 2.251, 10.313], [5.896, 3.523, 7.705], [5.955, 1.586, 5.78], [10.474, 4.151, 5.562], [6.244, 3.152, 6.159], [1.408, 8.662, 7.912], [2.59, 8.597, 5.672], [10.284, 9.016, 5.95], [8.441, 7.936, 7.449], [6.886, 3.769, 11.492], [9.53, 1.565, 10.371], [6.064, 0.06, 6.393], [7.864, 3.404, 5.973], [1.165, 8.214, 6.379], [2.559, 4.74, 5.225], [1.379, 4.453, 7.728], [7.186, 0.713, 9.648], [2.878, 0.954, 11.305], [1.242, 4.994, 6.177], [0.971, 6.608, 6.208], [2.607, 6.695, 9.335], [9.42, 1.967, 11.993], [8.805, 0.262, 9.625], [4.9, 10.004, 10.447], [7.047, 4.082, 9.961], [9.262, 3.897, 6.637], [3.867, 6.323, 8.466], [2.338, 9.3, 10.06], [5.434, 0.229, 7.893], [4.122, 8.143, 6.078], [0.438, 7.408, 10.142], [6.134, 4.733, 8.766], [9.126, 5.378, 7.279], [7.634, 10.082, 6.236], [3.843, 5.244, 7.272], [6.569, 2.455, 17.881], [4.916, 7.789, 21.694], [4.915, 10.512, 21.5], [1.767, 6.044, 15.825], [8.416, 7.789, 21.692], [6.668, 5.303, 23.455], [8.315, 5.001, 19.335], [8.382, 1.039, 17.581], [8.418, 10.512, 21.501], [-0.335, 2.862, 23.505], [8.416, 4.01, 23.082], [8.454, 10.348, 19.451], [1.225, 2.947, 14.442], [3.165, 5.303, 23.456], [8.414, 2.538, 21.692], [1.318, 4.922, 19.389], [3.165, 8.111, 23.507], [6.665, 2.861, 23.511], [-0.286, 7.586, 18.016], [1.552, 8.413, 18.16], [6.593, 3.862, 19.528], [8.417, 9.259, 23.084], [-0.334, 8.111, 23.507], [-0.334, 10.554, 23.458], [-0.408, 9.08, 19.518], [3.13, 2.324, 18.267], [3.519, 3.459, 13.57], [0.094, 2.773, 12.681], [6.785, 6.441, 19.872], [8.442, 9.041, 17.64], [8.34, 6.428, 17.816], [-0.335, 5.304, 23.456], [1.416, 4.009, 23.082], [4.98, 10.246, 19.454], [6.724, 9.135, 19.603], [4.897, 1.008, 17.905], [6.666, 10.552, 23.458], [3.24, 1.118, 19.895], [3.346, 1.778, 16.139], [8.417, 5.263, 21.498], [3.04, 6.392, 19.673], [1.416, 10.512, 21.501], [4.916, 5.263, 21.499], [4.916, 2.538, 21.695], [6.743, 1.184, 19.747], [4.916, 4.01, 23.082], [6.665, 6.674, 21.982], [1.501, 3.44, 18.004], [5.582, 4.231, 12.203], [-0.349, 6.376, 19.796], [1.416, 2.538, 21.693], [7.653, 10.089, 15.33], [3.166, 2.862, 23.508], [3.165, 1.423, 21.984], [4.856, 4.963, 19.416], [6.666, 8.111, 23.509], [1.415, 5.263, 21.499], [1.416, 9.259, 23.083], [-0.441, 1.135, 19.789], [4.91, 8.992, 17.684], [-0.335, 6.673, 21.981], [4.917, 9.26, 23.084], [-0.336, 1.423, 21.982], [1.415, 7.79, 21.691], [3.166, 10.553, 23.459], [-0.287, 10.27, 16.157], [1.43, 0.92, 14.159], [1.452, 10.034, 19.438], [3.315, 9.106, 19.66], [6.665, 1.424, 21.984], [3.165, 6.674, 21.981], [6.638, 7.717, 18.16], [0.048, 7.457, 15.792], [10.067, 6.658, 13.814], [7.948, 3.94, 17.4], [4.152, 10.565, 16.217], [1.072, 9.656, 14.788], [3.221, 7.086, 16.557], [4.759, 3.629, 17.727], [3.172, 3.853, 19.72], [0.706, 5.089, 14.258], [3.416, 7.693, 18.21], [6.777, 7.471, 16.067], [2.66, 9.646, 15.97], [2.584, 4.238, 15.766], [0.908, 5.903, 17.658], [-0.019, 2.7, 15.904], [4.534, 3.438, 15.483], [5.057, 6.461, 18.116], [10.191, 8.8, 13.156], [7.397, 5.475, 15.984], [2.062, 7.476, 14.058], [9.968, 3.811, 19.303], [6.38, 8.704, 14.475], [5.68, 5.011, 15.252], [-0.119, 2.293, 17.86]]}, "run_times": ["melt and quench of 2 cells with the learned potential PET-MAD, 64 runs (168 atoms): 2,771 to 4,837 s each on 4 vCPUs (AMD EPYC, Intel Xeon).", "r²SCAN relaxation, 128 runs (168 atoms): 106 to 725 s each on 16 vCPUs (AMD EPYC, Intel Xeon).", "HSE06 single point, 4 runs (168 atoms): 511 to 561 s each on 16 vCPUs (AMD EPYC)."]}